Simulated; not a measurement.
{"formula": "Tl2SrCeS4", "space_group": "P2/m", "property": "band gap", "method": {"name": "HSE06, without phonons or spin–orbit coupling, but for the values that name the coupling", "program": "dft", "known_error": "In our three tests on gaps that end in an empty f level, HSE06 without spin–orbit coupling lay 0 to 1.1 eV above the measured optical gap."}, "notes": ["The change that spin–orbit coupling makes to the gap is from HSE06 made self-consistent with it.", "Coordinates of k are in the reciprocal axes of the conventional cell.", "The remaining notes are on the crystal's structure and ground state.", "r²SCAN leaves the 4f electron of trivalent Ce at the Fermi level, which can make an insulator a metal. A partly filled 4f shell has several states in r²SCAN, and a calculation can end in one that is up to 0.1 eV per atom above the lowest."], "caution": "The crystal's structure or ground state is in some doubt; see the notes after the results.", "structure": {"cell": {"a": 7.227, "b": 4.188, "c": 7.719, "beta": 108.15}, "sites": [["Tl", "1a", 0, 0, 0], ["Tl", "1e", 0.5, 0.5, 0], ["Sr", "1f", 0, 0.5, 0.5], ["Ce", "1g", 0.5, 0, 0.5], ["S", "2m", 0.263, 0, 0.7082], ["S", "2n", 0.2841, 0.5, 0.2949]], "relaxed_in": "r²SCAN+rVV10", "starting_structure": "a calculated one from the Alexandria database"}, "values": {"band_gap_eV": 1.05, "gap_type": "indirect", "valence_top_at": "zone-boundary point k = (0, 0, 0.5)", "conduction_bottom_at": "zone-boundary point k = (0, 0.5, 0)", "least_direct_gap_eV": 1.44, "least_direct_gap_at": "zone-boundary point k = (0, 0, 0.5)", "band_gap_with_spin_orbit_eV": 0.93, "least_direct_gap_with_spin_orbit_eV": 1.31}, "ground_state": {"method": "r²SCAN+rVV10", "program": "dft", "energy_above_hull_meV_per_atom": 38, "band_gap_eV": 0.41, "band_gap_with_spin_orbit_eV": 0.28, "magnetic_order": "none"}, "notes_on_the_results": {"notes": ["The coupling changes the ground state's gap by at most a third, and on average narrows its direct gaps by under a third of the least one, so the bands are taken not to be inverted by it.", "The remaining notes are on the crystal's structure and ground state.", "Its Ce comes out tetravalent, with no moment, which is doubtful in a compound without N, O, F or Cl: in our tests Ce was trivalent in all 30 such compounds that had a gap and a measured structure, though most of their formulas ask for that. So the real crystal, if it exists, may have moments on Ce, and then a narrower gap or none, whatever the method's usual error."]}, "run_times": {"this_property": ["HSE06 single point with band energies, 2 runs (8 atoms): 40 s (45 k-points, bands at 7 k-points) and 2.3 min (72 k-points, bands at 4 k-points) on 16 vCPUs.", "HSE06+SOC single point with band energies (8 atoms, 45 k-points, bands at 3 k-points): 11 min on 16 vCPUs (Intel Xeon).", "Together these used 3.8 vCPU-hours."]}}